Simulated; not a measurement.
{"material": "amorphous ZrO₂", "defect": "interstitial Li", "method": "These results are calculated by density functional theory, in the hybrid HSE06 unless a key names another functional. The film is modelled by 6 periodic cells, with no surface, which were chosen from 12 for a low energy and a wide gap. First the learned potential PET-MAD-S 1.6 quenched them from the melt at about 70 K/ps, with springs to keep hot anions from pairing. r²SCAN then aged each by keeping whichever of over 100 local disturbances lowered it, and r²SCAN+rVV10 relaxed it to zero stress. Plain r²SCAN then relaxed its atoms once more. Each site is a random hollow of a cell. The film only relaxes about the defect, and isn't melted or annealed with it, so an impurity that was there during growth may be bonded otherwise. The search can move the defect by a bond or more, and to another place at each charge. Our plane-wave PAW DFT code relaxed each charge at fixed volume and spin, first in r²SCAN (500 eV) from distorted starts and from the neighbouring charges' structures, and then in HSE06 (450 eV) from the best of those, at Γ. Spin–orbit coupling and zero-point motion are left out. Charged cells have Kumagai and Oba's correction, and vertical levels that of Gake et al., both in our own code, with the film's dielectric constants from perturbation theory in r²SCAN, at Γ in one to three of its cells.", "known_error": "In our tests, mostly on vacancies, H and main-group guests in oxides and nitrides, a site's thermodynamic level in HSE06 moved by 0.05 eV in VASP at the same structures (root mean square), by 0.2 in a cell four times as large, and by 0.2 with 60% more starts, which moved a mean of six sites by 0.1. Most hardly moved, and a few by 1 eV or more. Those starts moved HSE06's vertical levels by 0.4 eV, and formation energies in both HSE06 and r²SCAN by 0.2, apart from two sites in Si₃N₄. Where we compared them, HSE06's gaps of such cells lay from about 1.5 eV under measured ones (SiO₂ and AlN) to about 1 over (Nb₂O₅), so whether a level near an edge is in a real film's gap isn't settled.", "check_against_measurements": "In HSE06, eleven vertical levels in amorphous oxides were 0.9 eV from measured absorption, photoemission and detrapping energies (root mean square), which misses our bar of 0.6, though an absorption also has the attraction that these leave out. The error in a change was 1.2 eV, against 2.1 for predicting none. HSE06's thermodynamic levels in two silicate glasses failed against redox potentials in melts: under 80% of pairs were in order, and changes were worse than predicting none. A melt compensates each charge and these cells don't, and the errors follow the defect's charge, by about 1 eV for each unit.", "definitions": "A level is the Fermi level at which two relaxed charges are equal in energy, whatever barrier lies between them. A vertical level keeps the atoms of its first charge, and has no attraction between electron and hole. Each method's edges are its own highest filled and lowest empty levels of the same cell with nothing added. They can be tail states, and they and the film's own traps can lie on the miscoordinated atoms that a fast quench leaves. U is the level at which a charge gains an electron less that at which it loses one. It is given only at sites where every carrier is on or beside the defect, and the spin on the Li changes in both steps with no bond between anions made or broken, so its mean needn't be the difference of the mean levels. A carrier counts as spread if under about half of it lies in a sphere of 15 atoms' volume. So small a cell can't hold a shallow, hydrogen-like state. A state with no unpaired electron is spin-restricted. Each method has its own state of each charge, which is the lowest that it found, except that one with a spread carrier has to be 0.7 eV lower to count, and one with a carrier trapped elsewhere 0.5 eV. Charges that weren't tried can be lower, as the film itself can trap further carriers. A bond is any contact within 0.45 Å of the covalent radii's sum that no third atom bridges at over 80°. Formation energies have the Fermi level at the method's own valence edge, and exchange atoms with bcc Li. They leave out what the glass itself gained, where undoing the defect shows a gain. If the Li held all the change, its formal valence would be the charge. An atom's spin or share is that in its Voronoi cell.", "charges_tried": ["+1", "0"], "site": "4 of 6", "place_angstrom": [5.55, 4.62, 3.02], "the_host_cells_atoms_by_number_of_bonds_in_r2scan": {"O": {"2": 1, "3": 39, "4": 31, "5": 1}, "Zr": {"5": 1, "6": 10, "7": 18, "8": 6, "9": 1}}, "structure_before_relaxing_made_from_the_r2scan_host": {"lattice_angstrom": [[11.041, -0.107, 0.122], [-0.105, 10.782, 0.028], [0.122, 0.026, 10.953]], "positions_angstrom": {"O1": [5.51, 8.08, 8.32], "O2": [8.86, 9.59, 6.84], "O3": [7.61, 2.28, 3.08], "O4": [1.16, 2.98, 8.62], "O5": [11.15, 0.5, 3.02], "O6": [10.38, 8.75, 3.16], "O7": [1.52, 3.02, 2.98], "O8": [6.47, 6.99, 5.69], "O9": [3.62, 4.67, 4.07], "O10": [1.68, 5.75, 6.64], "O11": [10.13, 2.62, 3.97], "O12": [0.01, 10.02, 5.31], "O13": [8.97, 2.96, 6.81], "O14": [3.44, 6.19, 1.74], "O15": [5.95, 10.81, 1.0], "O16": [10.96, 1.45, 0.61], "O17": [1.36, 7.7, 2.43], "O18": [6.65, 10.37, 7.87], "O19": [3.98, 9.47, 10.57], "O20": [6.3, 4.5, 7.44], "O21": [0.98, 7.93, 10.6], "O22": [0.72, 5.46, 1.34], "O23": [4.55, 5.43, 10.55], "O24": [4.47, 9.23, 6.11], "O25": [5.47, 8.26, 1.84], "O26": [9.02, 11.32, 9.09], "O27": [6.74, 1.75, 6.03], "O28": [7.2, 5.17, 1.77], "O29": [3.93, 6.95, 5.13], "O30": [5.68, 6.32, 3.46], "O31": [2.52, 0.99, 10.52], "O32": [7.64, -1.32, 10.39], "O33": [5.76, 2.84, 0.75], "O34": [9.82, 8.29, 8.94], "O35": [1.56, 7.88, 5.03], "O36": [2.75, 9.08, 8.3], "O37": [1.91, 10.08, 1.52], "O38": [4.08, 3.5, 6.29], "O39": [7.22, 4.72, 9.86], "O40": [0.88, 5.55, 4.19], "O41": [8.94, 8.22, 0.98], "O42": [7.56, 8.13, 3.37], "O43": [6.88, 9.59, 5.28], "O44": [6.84, 4.45, 4.73], "O45": [9.06, 0.79, 5.12], "O46": [0.67, 7.89, 7.31], "O47": [8.34, 10.53, 2.71], "O48": [5.5, -0.41, 3.36], "O49": [9.83, 6.15, 10.54], "O50": [5.21, 0.97, 9.47], "O51": [3.99, 3.34, 8.91], "O52": [4.86, 1.91, 4.15], "O53": [9.47, 3.35, 9.7], "O54": [9.57, 6.08, 2.7], "O55": [1.84, 5.56, 9.3], "O56": [7.26, 2.23, 8.6], "O57": [9.19, 7.46, 5.36], "O58": [6.47, 7.07, 10.67], "O59": [8.13, 1.59, 0.54], "O60": [2.18, 0.72, 4.27], "O61": [10.13, 5.5, 7.65], "O62": [3.83, 1.21, 1.72], "O63": [4.37, 0.84, 7.04], "O64": [9.39, 4.86, 4.84], "O65": [3.43, 8.74, 3.34], "O66": [2.5, 3.34, 0.59], "O67": [1.54, 2.87, 5.88], "O68": [10.7, 0.94, 7.19], "O69": [9.55, 3.51, 1.63], "O70": [7.68, 6.7, 8.24], "O71": [0.52, 10.59, 9.18], "O72": [4.08, 5.98, 7.49], "Zr73": [10.72, 9.62, 7.65], "Zr74": [2.8, 7.58, 6.77], "Zr75": [7.3, 9.25, 1.59], "Zr76": [3.0, 2.78, 4.47], "Zr77": [8.45, 4.33, 8.25], "Zr78": [0.15, 6.69, 9.0], "Zr79": [5.44, 2.51, 7.7], "Zr80": [7.26, 0.61, 10.04], "Zr81": [8.38, 7.53, 10.12], "Zr82": [1.66, 1.44, 1.62], "Zr83": [7.89, 3.7, 0.48], "Zr84": [10.78, 4.38, 3.03], "Zr85": [10.85, 1.71, 9.5], "Zr86": [5.32, 11.05, 5.41], "Zr87": [4.04, 9.83, 1.67], "Zr88": [5.87, 1.57, 2.38], "Zr89": [5.1, 5.24, 5.52], "Zr90": [5.41, 8.26, 4.19], "Zr91": [10.85, 6.29, 5.84], "Zr92": [1.23, 9.45, 3.61], "Zr93": [1.96, 9.71, 10.28], "Zr94": [7.88, 6.15, 3.91], "Zr95": [2.4, 4.1, 7.58], "Zr96": [9.0, 9.47, 4.52], "Zr97": [2.4, 5.25, 0.23], "Zr98": [5.48, 6.19, 1.32], "Zr99": [2.59, 6.54, 3.58], "Zr100": [8.26, 3.01, 4.91], "Zr101": [0.26, 1.38, 5.06], "Zr102": [9.49, 1.45, 2.2], "Zr103": [7.15, 8.35, 7.05], "Zr104": [4.1, 2.28, 10.67], "Zr105": [10.69, 7.28, 1.55], "Zr106": [8.44, 0.9, 7.16], "Zr107": [4.62, 9.93, 8.41], "Zr108": [5.67, 6.0, 8.92], "Li109": [5.55, 4.62, 3.02]}}, "gap_in_hse06_ev": 4.98, "gap_in_r2scan_ev": 3.82, "levels": [{"charges": "+1/0", "above_valence_edge_in_hse06_ev": 4.47, "below_conduction_edge_in_hse06_ev": 0.51, "above_valence_edge_in_r2scan_ev": 3.64, "notes_on_hse06": ["Here the spin changes on the atoms beside the Li, and hardly on the Li itself."]}], "vertical_levels": [{"from_charge": "0", "to_charge": "+1", "above_valence_edge_in_hse06_ev": 3.48, "below_conduction_edge_in_hse06_ev": 1.5}], "states_in_hse06": [{"charge": "+1", "unpaired_electrons": 0, "lowest_of_the_charges_tried_at_fermi_levels": "below 4.47 eV", "formation_energy_in_r2scan_ev": -3.69, "correction_included_in_hse06_ev": 0.13, "bonds_of_the_added_Li": "O at 1.87, O at 1.90, O at 1.98, O at 2.20, Zr at 3.06 Å", "unpaired_electrons_tried_in_either_method": [0], "starts": {"HSE06": 1, "r²SCAN": 7}, "largest_force_ev_per_angstrom": 0.023, "relaxed_positions_of_atoms_that_moved_over_0.15_angstrom": {"O9": [3.8, 4.64, 4.04], "O28": [6.79, 4.86, 1.65], "O33": [5.76, 2.62, 0.6], "Zr89": [5.1, 5.29, 5.67], "Zr94": [7.98, 6.27, 4.16], "Li109": [5.82, 4.38, 3.22]}}, {"charge": "0", "unpaired_electrons": 1, "carriers": "on or beside the defect", "lowest_of_the_charges_tried_at_fermi_levels": "above 4.47 eV", "formation_energy_in_r2scan_ev": -0.05, "bonds_of_the_added_Li": "O at 1.89, O at 1.91, O at 2.00, O at 2.21, Zr at 2.92 Å", "atoms_with_most_spin": [{"atom": "Zr88", "spin": 0.48, "from_the_added_atom_angstrom": 2.9, "bonds": "O at 2.02, O at 2.12, O at 2.14, O at 2.19, O at 2.22, O at 2.26, Li at 2.92 Å"}, {"atom": "Li109", "spin": 0.12}], "other_minima": [{"uncorrected_energy_over_this_in_hse06_ev": -0.15, "unpaired_electrons": 1, "carriers": "some trapped elsewhere in the film"}], "unpaired_electrons_tried_in_either_method": [1], "starts": {"HSE06": 2, "r²SCAN": 13}, "largest_force_ev_per_angstrom": 0.027, "relaxed_positions_of_atoms_that_moved_over_0.15_angstrom": {"O9": [3.78, 4.66, 4.07], "O28": [6.74, 4.78, 1.61], "O33": [5.94, 2.47, 0.34], "Zr83": [7.82, 3.59, 0.38], "Zr89": [5.09, 5.29, 5.67], "Zr94": [7.98, 6.27, 4.16], "Li109": [5.78, 4.34, 3.19]}}]}